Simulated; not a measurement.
{"formula": "ZrTiN", "space_group": "Pmmn", "property": "optical response and colour of a metal", "method": {"name": "r²SCAN", "program": "dft", "known_error": "In our tests on 21 metals, its reflectance near 633 nm missed the measured one by 4 percentage points in the median, but by 19 to 28 in copper, TiN and AuAl₂, and in an earlier test by 38 in VN."}, "notes": ["The spectrum is that of independent particles, without local fields or spin–orbit coupling. The free electrons' damping isn't calculated, but taken as 0.1 eV. The transitions between bands are smeared by 0.1 eV, and their lifetimes, which would smooth peaks and dips, are left out.", "A reflectance is a flat surface's at normal incidence, and the colour is that of its mirror reflection in daylight. They and ε are means over polarisations. The film is free-standing and has that mean ε, and the sunlight is AM1.5G. The sphere is far smaller than the wavelength, and a value for a range is a mean over photon energy.", "The lowest plasmon is taken as the first energy at which ε₁ rises through zero with an ε₂ under 2, or under 5 if that zero is sharp. The strongest peak of energy loss can lie far higher."], "values": {"unscreened_plasma_energy_of_free_electrons_eV": 3.89, "least_unscreened_plasma_energy_over_polarisations_eV": 3.19, "polarisation_of_plasmon_and_onset": "along a", "lowest_plasmon_eV": 6.03, "interband_onset_eV": null, "reflectance_percent": {"450 nm": 53, "550 nm": 54, "633 nm": 56, "650 nm": 56}, "permittivity_at_633_nm": {"ε1": -1.2, "ε2": 22}, "interband_ε2": {"0.5 eV": 38, "0.75 eV": 28, "1 eV": 21, "1.25 eV": 21, "1.5 eV": 26, "2 eV": 22, "3 eV": 10, "5 eV": 8.4}, "plasmonic_quality_−ε1/ε2_at_633_nm": 0.05, "colour_CIELAB": {"L*": 79, "a*": 1, "b*": 2, "C*": 3}, "sunlight_absorbed_by_an_opaque_piece_percent": 44, "daylight_through_a_10_nm_film_percent": 24, "width_of_hyperbolic_range_eV": 0.0, "absorption_of_a_small_sphere_in_water_um2_per_um3": {"400 to 700 nm": 17, "700 to 1350 nm": 5.5}, "mean_interband_ε2_from_800_to_2500_nm": 25}, "structure": {"origin_choice": 2, "cell": {"a": 3.187, "b": 4.108, "c": 6.624}, "sites": [["Zr", "2a", 0.25, 0.25, 0.1428], ["Ti", "2a", 0.25, 0.25, 0.5945], ["N", "2b", 0.25, 0.75, 0.6163]], "relaxed_in": "r²SCAN", "starting_structure": "a calculated one from the Alexandria database"}, "ground_state": {"method": "r²SCAN", "program": "dft", "energy_above_hull_meV_per_atom": 73, "magnetic_order": "none"}, "notes_on_the_results": {"notes": ["The free electrons' plasma energy is 3.89 eV (4.6 along a, 3.7 along b and 3.2 along c). The plasmon is given for light polarised along a, where the crystal conducts best. That polarisation's ε₁ first rises through zero at 1.28 eV, but with an ε₂ of 15 that is too damped to count as a plasmon. The lowest zero that is sharp, or has little loss, is the plasmon at 6.03 eV. By axis, the lowest plasmons are: 6.03 eV (a zero at 1.28 eV is too damped) along a, none under 8 eV (a zero at 1.01 eV is too damped) along b and none under 8 eV (a zero at 0.72 eV is too damped) along c.", "Up to 8 eV, the mean ε₂ of the transitions between bands has a local peak of 26 at 1.6 eV. For light polarised along a, the ε₂ of the transitions between bands is already over 1 at 0.3 eV, the lowest energy that is looked at, so no onset is given. A clear window, in which it stays under 1 just above the plasmon, is looked for only where the plasmon lies under 5 eV.", "At 633 nm, by axis, ε is 3.3 + 18i along a, −0.71 + 28i along b and −6.0 + 21i along c. Depending on the polarisation, it reflects 49% along a, 60% along b and 60% along c, a contrast of 12 points by the unrounded values.", "Between 0.5 and 5 eV, a small sphere of it in water absorbs with its most prominent peak at 3.52 eV, where its cross-section for each volume is 44 μm² per μm³ and ε is −1.5 + 6.1i for the polarisation that absorbs most. By 5 eV that cross-section has risen further, to 54. The sphere's plasmon needs ε₁ near −3.5 and a small ε₂.", "From 4.39 eV to 5.66 eV, ε₁ is negative for one polarisation and positive for another, and that is the widest of several such stretches. But to count as hyperbolic it has to be larger in size than ε₂ in both, and no such range is 0.05 eV wide. Within that stretch it comes nearest at 5.56 eV, where ε is −0.05 + 7.2i along a, 1.5 + 10i along b and −1.1 + 7.3i along c."]}, "run_times": {"this_property": ["r²SCAN single point with independent-particle optics (6 atoms, 700 k-points, 48 empty bands): 11 min on 4 vCPUs (AMD EPYC)."]}}